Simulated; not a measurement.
{"formula": "MnFe2Pd6", "space_group": "C2/m", "property": "magnetic ground state among collinear orders", "method": {"name": "r²SCAN", "program": "dft", "known_error": "On metals of V to Ni other than oxides and halides in our tests, it told rightly whether a magnet has a net moment or is an antiferromagnet in 82 of 96, made strong magnets' net moments 14% too large on average, and gave moments to 13 of 22 that have no magnetic order. Its competing phases and elements may have used any of our builds. Put on one zero, their energies agreed within 0.13 meV per atom in nine of ten, but about one magnetic run in fifty ended in another state."}, "notes": ["The moments are spins alone, and a site's is that within a sphere whose radius is about 0.4 of its atom's shortest bond.", "A label such as Pd1 counts that element's sites, in the structure's order.", "Moments that are too large can reverse the polarisation's sign, as they do in iron.", "r²SCAN puts the magnetic metals Cr, Fe and Co too low in energy beside many of their compounds, so one that has been made can seem unstable, most of all where that element is among its competing phases.", "In our tests r²SCAN made most magnetic metals' net moments too large, a few by over half. A weak moment can be several times too large, and even a large one may not be real."], "caution": "Some of these results are doubtful; see the notes after them.", "structure": {"cell": {"a": 8.455, "b": 3.935, "c": 8.092, "beta": 104.18}, "sites": [["Mn", "2a", 0, 0, 0], ["Fe", "4i", 0.3143, 0, 0.7611], ["Pd", "4i", 0.0071, 0, 0.3199], ["Pd", "4i", 0.3354, 0, 0.4421], ["Pd", "4i", 0.3393, 0, 0.1021]], "relaxed_in": "r²SCAN", "starting_structure": "a calculated one from the Alexandria database"}, "values": {"magnetic_order": "ferromagnetic", "kind_of_order_is_decided_in_this_method": false, "net_moment_μB_per_formula_unit": 12.62, "magnetisation_T": 1.13, "site_moments_μB": {"Mn": 4.05, "Fe": 3.46, "Pd1": 0.32, "Pd2": 0.27, "Pd3": 0.33}, "spin_polarisation_at_fermi_level_percent": -61, "list_of_orders": [{"order": "parallel spins", "energy_meV_per_magnetic_atom": 0}, {"order": "Fe opposed to Mn (spins opposed in all of the Fe–Mn pairs at 2.93 Å, all at 3.65 Å and none of the Fe–Fe pairs at 4.55 Å)", "energy_meV_per_magnetic_atom": 8.3}, {"order": "spins opposed in half of the Fe–Mn pairs at 2.93 Å, half at 3.65 Å and none of the Fe–Fe pairs at 4.55 Å", "energy_meV_per_magnetic_atom": 32}]}, "ground_state": {"method": "r²SCAN", "program": "dft", "energy_above_hull_meV_per_atom": 46}, "notes_on_the_results": {"notes": ["By their coarse meshes of k-points, the list's energies can be several meV off.", "The polarisation is averaged over about 0.1 eV, and is negative since it favours the minority spin.", "The magnetic order is undecided, since the lowest states are too close to rank with confidence. One of them has a net moment of 3.2 μB per formula unit, and the values are for another.", "This is the lowest state found from 14 collinear starts. The list's distances and energies, per Mn or Fe atom, are from rougher runs with fewer k-points, on the structure relaxed from parallel spins. With the two compared states relaxed and with the full k-points, the best other state lies 3.8 meV per Mn or Fe atom higher. The list leaves out further states, from +34 up."]}}